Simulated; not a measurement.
{"formula": "NiSeO2", "space_group": "C2", "property": "electric field gradients and quadrupole couplings", "method": {"name": "r²SCAN+U+rVV10 (U = 2.4 eV on Ni)", "program": "our DFT code", "known_error": "In our tests on 74 crystals, none a known magnet or with a U, 83 quadrupole couplings lay typically 10% from the measured ones, but small ones can be far off, and in four salts with nearly degenerate d orbitals Fe's Mössbauer splittings were mostly 1.6 to 3 times too large."}, "notes": ["The gradients are for atoms at rest. Vzz is the tensor's principal value of largest size. A coupling is the size of eQVzz/h, for the isotope's tabulated quadrupole moment Q (Stone, IAEA, INDC(NDS)-0833, 2021). A site's number counts its element's sites in the structure's order.", "The gradients are those of the magnetic state, whose order, uneven filling of the orbitals or slight distortion can give a site a gradient or an asymmetry that the structure's symmetry forbids. Where it makes a site's atoms differ, the largest is given. An NQR line leaves out the hyperfine field of that order, which would split it.", "The remaining notes are on the crystal's structure and ground state.", "In our tests on oxides of divalent Mn or Ni, the gap in r²SCAN with a U was mostly too narrow, by up to 1.8 eV.", "r²SCAN+U+rVV10 can choose the wrong magnetic order, or give one to a crystal that really has none."], "caution": "Some of these results are doubtful; see the notes after them.", "values": {"sites": {"Ni1": {"Vzz_1e21_V_per_m2": -10.1, "asymmetry": 0.24, "isotope": "61Ni", "quadrupole_coupling_size_MHz": 39.4, "highest_NQR_line_MHz": 19.9}, "Ni2": {"Vzz_1e21_V_per_m2": -10.1, "asymmetry": 0.27, "isotope": "61Ni", "quadrupole_coupling_size_MHz": 39.6, "highest_NQR_line_MHz": 20.1}, "Se": {"Vzz_1e21_V_per_m2": -52.0, "asymmetry": 0.59}, "O1": {"Vzz_1e21_V_per_m2": 14.1, "asymmetry": 0.62, "Vzz_axis": "towards a neighbouring Se", "isotope": "17O", "quadrupole_coupling_size_MHz": 8.71, "highest_NQR_line_MHz": 2.45}, "O2": {"Vzz_1e21_V_per_m2": 14.8, "asymmetry": 0.17, "Vzz_axis": "towards a neighbouring Se", "isotope": "17O", "quadrupole_coupling_size_MHz": 9.15, "highest_NQR_line_MHz": 2.73}}}, "structure": {"cell": {"a": 11.923, "b": 4.365, "c": 4.9, "beta": 113.22}, "sites": [["Ni", "2a", 0, 0, 0], ["Ni", "2b", 0, 0.3755, 0.5], ["Se", "4c", 0.1518, 0.7271, 0.6578], ["O", "4c", 0.1, 0.0694, 0.7664], ["O", "4c", 0.1431, 0.8248, 0.3095]], "relaxed_in": "r²SCAN+U+rVV10 (U = 2.4 eV on Ni)", "starting_structure": "a calculated one from the Alexandria database"}, "ground_state": {"method": "r²SCAN+U+rVV10", "program": "our DFT code", "energy_above_hull_meV_per_atom": 392, "magnetic_order": "antiferromagnetic"}, "notes_on_the_results": {"notes": ["By Löwdin's projections, O1's p orbital along the axis of Vzz holds 1.42 electrons, and the two across it 1.80 each on average; O2's p orbital along the axis of Vzz holds 1.39 electrons, and the two across it 1.80 each on average. These counts move charge from anions to cations, so they compare only between sites with like neighbours, and to about 0.03 electron. In our tests such counts followed large changes of a gradient, but not always those of about 10%.", "The gradient at Ni1 and Ni2 is less sure than the known error says. In our repeats of gradients over 0.3 × 10²¹ V/m² that passed our other checks, our DFT code's and VASP's sizes differed by over a quarter at 17 of 48 sites of Ni and 12 of 44 of Ir, against 4% of all others.", "The remaining notes are on the crystal's structure and ground state.", "The electrons with a U may settle in several states, and this is the lowest that a search found in this cell."]}, "run_times": {"this_property": ["Our DFT code, r²SCAN+U+rVV10 single point with electric field gradients (16 atoms, 160 k-points, spin-polarised): 45 s on 16 vCPUs (Intel Xeon).", "Our DFT code, r²SCAN+U+rVV10 single point (16 atoms, 160 k-points, spin-polarised): 71 s on 16 vCPUs (Intel Xeon).", "Together these used 31 vCPU-minutes."]}}